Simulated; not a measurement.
{"title": "Further dissociation, on bare monoclinic ZrO₂(-111): first Hf(NMe₂)₄ dissociates at its bond to NMe₂; and in this step the fragment gives NMe₂ to the face", "sort": "further dissociation", "process": "Steps of this sort occur in chemical vapour and atomic layer deposition. These molecules and this surface are one of many combinations that were calculated for comparison, and need not be a working process.", "equation": "Hf(NMe₂)₃* → Hf(NMe₂)₂* + NMe₂*", "notation": "A star marks what is bound to the surface. NMe₂ is dimethylamido.", "surface": "bare monoclinic ZrO₂(-111), carrying the product of Hf(NMe₂)₄ → Hf(NMe₂)₃* + NMe₂*. Its Hf atom is bonded to three O of the face's own", "molecules": ["Hf(NMe₂)₄, tetrakis(dimethylamido)hafnium (TDMAH)"], "series": [{"series": "on several surfaces: first Hf(NMe₂)₄ dissociates at its bond to NMe₂; and in this step the fragment gives NMe₂ to the face", "what_changes": "the surface", "here": "bare monoclinic ZrO₂(-111)"}, {"series": "on bare monoclinic ZrO₂(-111): first M(NMe₂)₄ dissociates at its bond to NMe₂; and in this step the fragment gives NMe₂ to the face", "what_changes": "the central atom M", "here": "Hf"}, {"series": "on bare monoclinic ZrO₂(-111): first HfL₄ dissociates at its bond to L; and in this step the fragment gives L to the face", "what_changes": "the ligand L", "here": "NMe₂"}, {"series": "on bare monoclinic ZrO₂(-111): Hf(NMe₂)₄ loses one NMe₂ after another, the first as it arrives from the gas", "what_changes": "the number of ligands already lost", "here": 1}], "method": {"slab": "The slab was cut from the bulk crystal, with 3 trilayers, of which the lowest is held. Its back is bare and relaxed. The cell has r²SCAN+rVV10's own lattice constants. For this record DFT relaxed all but the 36 held atoms of the slab's 145 (HfZr₃₆C₈H₂₄N₄O₇₂), in a periodic cell of 11.97 by 12.18 Å at 114° (1.33 nm²) that is 27.5 Å high.", "dft": "Plane-wave PAW DFT in our DFT code, with a cutoff of 540 eV (around which the plane waves fade out), the Γ point alone, Gaussian smearing of 0.01 eV and a dipole correction. Structures were converged on r²SCAN+rVV10's own forces, to 0.03 eV/Å unless a doubt says otherwise, by our optimiser, in which a learned potential only chooses the next point. Each energy is then a single point with a search for lower electronic states, magnetic ones included. The values in HSE06-D3(BJ), rev-vdW-DF2, RPBE and ωB97M-V are such single points on r²SCAN+rVV10's structures, and not those methods' own minima or saddles. RPBE has no dispersion term, so can put a state that dispersion binds, as it does a large adsorbed molecule, far too high.", "search": "Paths were searched with the potential PET-MAD (PET-MAD-S 1.6, learned from r²SCAN without spin), with D3(BJ) added. From 21 choices of reacting atoms it relaxed 208 poses with the bonds half made, tried to climb from 33 of them to saddles, and drove the bonds from 20 other starts, and found 25 paths, repeats included. The choices were of these sorts: towards a Zr atom bonded to one N and six O, with the Hf brought to an O atom bonded to three Zr; towards a Zr atom bonded to one N and six O; towards a Zr atom bonded to six O, with the Hf brought to an O atom bonded to three Zr; towards a Zr atom bonded to six O. A second learned potential made 192 further searches for saddles. 6 of the lowest paths were then tried in DFT. The record gives one that runs downhill from the gas if there is one, and otherwise the lowest, preferring those without side reactions. Each saddle has a negative curvature in DFT, and was followed down on both sides. A lower path, or another reaction altogether, may exist.", "zero_point_terms": "They are harmonic, from the vibrations of 17 atoms at and around the reacting bonds, with all the others held. Each is for r²SCAN+rVV10's own states, and needn't suit a method whose value is between others. ", "warnings": "The optimiser's points go through the program's interface for dynamics, which can warn of a trajectory's energy whenever the search jumps to an unrelated structure. A real change of electronic state at a given structure shows against its single point, and is then listed as a doubt."}, "known_errors": ["This sort of step hasn't been checked against measurements. Where 17 of our saddles' energies from the gas were set against experiments, mostly for small molecules on silicon and metals, r²SCAN+rVV10 was off by 0.38 eV on average (70% of their mean size), and too low in 16. On the same structures the error was 0.30 eV (55%) in rev-vdW-DF2, 0.28 eV (51%) in RPBE.", "In 97 random steps of this kind, searched with one potential, a second search with twice the tries found a path more than 0.1 eV lower, or one with no barrier, in 16, where barriers averaged 0.9 eV. Three slower ones hadn't ended, and neither search can find a mechanism that wasn't among its routes.", "On our structures, mostly of non-metals, VASP's single points repeated 133 of r²SCAN+rVV10's barriers to 0.008 eV on average (1% of their mean size), and 159 reaction energies to 0.012 eV (1%). A finer k-mesh moved such values by under 0.01 eV on average (under 1%), and by 0.17 eV at most.", "Energies are electronic ones, extrapolated to no smearing, with no zero-point, thermal or entropy terms and no spin–orbit coupling. They hold for this slab and coverage, and the slab's size wasn't varied for this case."], "reacting_bonds": {"site_and_mechanism": "towards a Zr atom bonded to six O, with the Hf brought to an O atom bonded to three Zr (as the search began, since a pair that it drew together doesn't meet on the path)", "bonds_to_form": ["N129–Zr88"], "bonds_to_break": ["Hf109–N129"], "pairs_that_the_search_drew_together": ["Hf109–O96"], "bonds_free_to_break_or_stay": ["O96–Zr88"]}, "outcome": "One saddle was found on the path.", "values": [{"quantity": "barrier", "definition": "The energy of the saddle less that of the surface before the step. The path itself starts 0.28 eV above the latter, and no barrier between those two was calculated.", "eV": {"r²SCAN+rVV10": 1.5, "HSE06-D3(BJ)": 1.47, "rev-vdW-DF2": 1.5, "RPBE": 1.95, "ωB97M-V": 1.56}, "agreement": "The slab's 4 methods with dispersion span 0.09 eV, or 6% of r²SCAN+rVV10's value.", "zero_point_term_to_add_eV": {"r²SCAN+rVV10": -0.01}}, {"quantity": "reverse barrier", "definition": "The energy of the saddle less that of the path's end.", "eV": {"r²SCAN+rVV10": 0.24, "HSE06-D3(BJ)": 0.25, "rev-vdW-DF2": 0.22, "RPBE": 0.25, "ωB97M-V": 0.2}, "agreement": "The slab's 4 methods with dispersion span 0.05 eV, or 21% of r²SCAN+rVV10's value.", "zero_point_term_to_add_eV": {"r²SCAN+rVV10": -0.01}}, {"quantity": "reaction energy", "definition": "The energy of the path's end less that of the surface before the step. It's negative where the step releases energy. The product is the minimum in which this path ends, and may not be the lowest.", "eV": {"r²SCAN+rVV10": 1.26, "HSE06-D3(BJ)": 1.22, "rev-vdW-DF2": 1.28, "RPBE": 1.7, "ωB97M-V": 1.36}, "agreement": "The slab's 4 methods with dispersion agree on the sign, and span 0.14 eV, or 11% of r²SCAN+rVV10's value. RPBE, without dispersion, has the same sign as r²SCAN+rVV10.", "zero_point_term_to_add_eV": {"r²SCAN+rVV10": 0.0}}], "notes": ["A separate search over sites and conformers found no product of this equation alone that lies more than 0.05 eV below this path's.", "No rate is given, since the barrier or the vibrations that were calculated don't support one."], "states": {"about": "All of these are r²SCAN+rVV10's, unless a key names another method. An atom's number is its place in the cell, and a bonded neighbour is any atom within about 1.3 times the sum of the covalent radii, which at a saddle can be a mere contact. Energies count from the surface before the step, with any arriving gas far away. An imaginary wavenumber is from DFT's curvature along a direction that the optimiser's model gave, so its size is a lower limit. A slab's gap and edges are those of the whole thin slab at its k-points, surface states and underside included, so they aren't the material's own. The dipole is the whole cell's, and is positive where its positive end is on top.", "in_order": [{"state": "the surface before the step", "is": "a minimum", "energy_eV": 0.0, "lengths_Å": {"N129–Zr88": 5.29, "Hf109–N129": 2.03, "Hf109–O96": 4.24, "O96–Zr88": 2.04}, "bonded_neighbours_Å": {"Zr88": "O96 2.04, O77 2.07, O79 2.10, O101 2.12, O67 2.13, O86 2.26", "O96": "Zr88 2.04, Zr93 2.10, Zr99 2.15", "Hf109": "O107 1.98, O100 2.27, O86 2.32, N129 2.03, N120 2.20, N138 2.21", "N129": "C130 1.45, C128 1.45, Hf109 2.03"}, "bader_charges_e": {"Zr88": 2.65, "O96": -1.32, "Hf109": 2.54, "N129": -1.27}, "gap_eV": {"r²SCAN+rVV10": 2.37, "HSE06-D3(BJ)": 3.27}, "band_edges_from_the_vacuum_eV": {"r²SCAN+rVV10": {"highest_filled": -4.5, "lowest_empty": -2.13}, "HSE06-D3(BJ)": {"highest_filled": -5.04, "lowest_empty": -1.77}}, "dipole_e_Å": 0.46}, {"state": "the path's start", "is": "a minimum", "energy_eV": 0.28, "lengths_Å": {"N129–Zr88": 4.69, "Hf109–N129": 2.03, "Hf109–O96": 4.15, "O96–Zr88": 2.04}}, {"state": "the saddle", "is": "a saddle", "energy_eV": 1.5, "lengths_Å": {"N129–Zr88": 2.22, "Hf109–N129": 3.0, "Hf109–O96": 3.89, "O96–Zr88": 2.07}, "angles_deg": {"Hf109–N129–Zr88": 98, "O96–Zr88–N129": 93}, "imaginary_wavenumber_per_cm": 59, "bonded_neighbours_Å": {"Zr88": "O96 2.07, O77 2.08, O101 2.17, O79 2.17, O86 2.29, O67 2.47, N129 2.22, C130 2.86", "O96": "Zr88 2.07, Zr93 2.07, Zr99 2.13", "Hf109": "O107 2.01, O100 2.01, O86 2.13, N120 2.12, N138 2.25", "N129": "C128 1.45, C130 1.46, Zr88 2.22"}, "bader_charges_e": {"Zr88": 2.64, "O96": -1.32, "Hf109": 2.53, "N129": -1.22}, "gap_eV": {"r²SCAN+rVV10": 2.2, "HSE06-D3(BJ)": 3.08}, "dipole_e_Å": 0.61, "other_bonds_since_the_reactants": "Zr88–C130 formed"}, {"state": "the path's end", "is": "a minimum", "energy_eV": 1.26, "lengths_Å": {"N129–Zr88": 2.13, "Hf109–N129": 3.53, "Hf109–O96": 4.09, "O96–Zr88": 2.08}, "bonded_neighbours_Å": {"Zr88": "O77 2.08, O96 2.08, O79 2.15, O101 2.20, O86 2.33, O67 2.51, N129 2.13", "O96": "Zr93 2.05, Zr88 2.08, Zr99 2.13", "Hf109": "O100 1.99, O107 2.00, O86 2.17, N120 2.11, N138 2.20", "N129": "C128 1.43, C130 1.45, Zr88 2.13"}, "bader_charges_e": {"Zr88": 2.63, "O96": -1.31, "Hf109": 2.52, "N129": -1.22}, "gap_eV": {"r²SCAN+rVV10": 2.22, "HSE06-D3(BJ)": 3.08}, "dipole_e_Å": 0.72}]}, "structures": {"about": "Positions in Å of the reacting groups and the atoms that hold them, with the vacuum along +z. The slab is periodic in its plane, so two bonded atoms may be printed a cell apart. The minima and saddles are r²SCAN+rVV10's.", "the path's start": "O67 1.63 5.68 11.30; O77 3.11 7.33 12.65; O79 2.45 3.78 12.85; O86 0.92 7.62 14.18; Zr88 2.00 5.75 13.39; Zr93 -1.24 6.90 13.78; O96 0.06 5.23 13.75; Zr99 -1.24 3.51 13.88; O100 -1.58 9.01 14.28; O101 3.88 5.37 14.28; O107 1.16 10.15 14.79; Hf109 0.18 8.79 15.89; N120 -1.08 7.00 16.13; C128 2.27 9.53 17.96; N129 1.66 8.43 17.24; C130 2.54 7.28 17.26; N138 -0.92 10.71 16.24", "the saddle": "O67 1.63 5.67 11.26; O77 3.11 7.30 12.71; O79 2.46 3.84 12.93; O86 0.74 7.70 13.82; Zr88 2.04 5.82 13.70; Zr93 -1.24 6.81 13.60; O96 0.06 5.20 13.76; Zr99 -1.22 3.50 13.87; O100 -1.53 8.96 14.30; O101 4.09 5.35 14.21; O107 1.25 10.01 14.87; Hf109 -0.02 8.63 15.59; N120 -1.19 7.04 16.36; C128 2.89 7.36 16.53; N129 2.01 6.43 15.84; C130 2.19 5.12 16.47; N138 -0.86 10.62 16.22", "the path's end": "O67 1.63 5.67 11.24; O77 3.07 7.30 12.72; O79 2.46 3.82 12.91; O86 0.75 7.69 14.00; Zr88 2.06 5.78 13.71; Zr93 -1.21 6.81 13.63; O96 0.06 5.20 13.67; Zr99 -1.21 3.50 13.87; O100 -1.60 9.00 14.32; O101 4.17 5.31 14.09; O107 1.16 10.06 14.88; Hf109 -0.15 8.77 15.66; N120 -1.05 6.99 16.34; C128 2.21 7.32 16.64; N129 2.24 6.17 15.79; C130 2.66 4.99 16.53; N138 -0.97 10.72 16.25"}, "run_times": ["search for the lowest product with the learned potential PET-MAD and D3(BJ), 2 runs (145 atoms): 725 to 1,167 s each on 16 vCPUs (AMD EPYC).", "first guesses at the step's saddles with the learned potential PET-MAD and D3(BJ), 2 runs (145 atoms): 710 to 1,181 s each on 16 vCPUs (AMD EPYC).", "relaxations with a learned potential, and not DFT, 2 runs (145 atoms): 41 to 72 s each on one shared H100.", "checks of the proposed structures with the learned potential PET-MAD and D3(BJ), 3 runs (145 atoms): 50 to 213 s each on 8 vCPUs (AMD EPYC).", "r²SCAN+rVV10 relaxation in our DFT code, with the learned potential PET-MAD choosing the steps, 7 runs (108 to 145 atoms): 43 to 242 s each on 16 vCPUs (AMD EPYC, AMD EPYC 9755, Intel Xeon, Intel Xeon 6975P-C).", "r²SCAN+rVV10 single point in our DFT code, with a search for lower electronic states, 10 runs (108 to 145 atoms): 128 to 319 s each on 16 vCPUs (AMD EPYC, AMD EPYC 9755, Intel Xeon, Intel Xeon 6975P-C).", "r²SCAN+rVV10 relaxation of a molecule in our DFT code, with the learned potential PET-MAD choosing the steps (37 atoms): 97 s on 16 vCPUs (AMD EPYC).", "r²SCAN+rVV10 single point of a molecule in our DFT code, with a search for lower electronic states (37 atoms): 53 s on 16 vCPUs (AMD EPYC).", "search for the step's paths with the learned potential PET-MAD and D3(BJ) (145 atoms): 3,677 s on 16 vCPUs (AMD EPYC).", "searches for saddles and their ends with a learned potential, and not DFT, 3 runs (145 atoms): 24 to 97 s each on one shared H100.", "turning groups about their bonds, with no energies: 3 s on 4 vCPUs (AMD EPYC).", "r²SCAN+rVV10 search for saddles and their ends in our DFT code, with the learned potential PET-MAD choosing the steps (145 atoms): 1,628 s on 16 vCPUs (AMD EPYC).", "rev-vdW-DF2 single point in our DFT code, with a search for lower electronic states (145 atoms): 67 s on 16 vCPUs (AMD EPYC).", "RPBE single point in our DFT code, with a search for lower electronic states (145 atoms): 91 s on 16 vCPUs (Intel Xeon).", "HSE06-D3(BJ) single point in our DFT code, with a search for lower electronic states (145 atoms): 1,130 s on 16 vCPUs (AMD EPYC 9755).", "ωB97M-V single point in our DFT code, with a search for lower electronic states (145 atoms): 3,285 s on 16 vCPUs (AMD EPYC 9755).", "rev-vdW-DF2 single points on 2 structures in our DFT code, with a search for lower electronic states (145 atoms): 114 s on 16 vCPUs (AMD EPYC).", "RPBE single points on 2 structures in our DFT code, with a search for lower electronic states (145 atoms): 97 s on 16 vCPUs (AMD EPYC).", "HSE06-D3(BJ) single points on 2 structures in our DFT code, with a search for lower electronic states (145 atoms): 1,936 s on 16 vCPUs (AMD EPYC 9755).", "ωB97M-V single points on 2 structures in our DFT code, with a search for lower electronic states (145 atoms): 2,865 s on 16 vCPUs (AMD EPYC).", "r²SCAN+rVV10 force constants by finite differences in our DFT code, 3 runs (145 atoms): 966 to 1,897 s each on 16 vCPUs (AMD EPYC, AMD EPYC 9755)."]}